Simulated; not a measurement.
{"step": "Si–Si + a free H atom → Si• + H–Si, or a bridge of H", "site": "a vacancy of O", "place": "5.7 Å into the amorphous SiO₂ from interface 1, strained Si₀.₇₅Ge₀.₂₅(001) under SiO₂", "stack": "SiO₂ on strained Si₀.₇₅Ge₀.₂₅(001)", "series": ["the reactions of one O vacancy (at O153, a vacancy of O) in a stack of SiO₂ on strained Si₀.₇₅Ge₀.₂₅(001), by the reagent", "Si–Si + a free H atom → Si• + H–Si, or a bridge of H, at the vacancy that O153 leaves in a stack of SiO₂ on Si(001) (model 3), and in stacks of the same bonding, by the channel's share of Ge"], "model": "The clean cell has 208 atoms and is 10.9 × 10.9 Å in the plane. It repeats 18 Å of Si₀.₇₅Ge₀.₂₅ and 12 Å of amorphous SiO₂, with no vacuum. In the plane the Si₀.₇₅Ge₀.₂₅ has r²SCAN's lattice constant of Si (a = 5.444 Å). The alloy is ordered, but its atoms that bond to the film's anions are all Si, and so are those that bear H. Its band edges are those of a 16-atom cell of another order, which in r²SCAN lay within 0.06 eV (about 10% of the gap) of the mean of six random 64-atom ones. The film is one small, fully bonded network of about 2.2 g/cm³, which stands in for the glass. The channel's atoms with one, two and three bonds to O number 2, 5 and 2 at interface 1, and 2, 5 and 0 at interface 2. The cell has the bonds of a model of SiO₂ on Si(001). That is one of 48 networks that were annealed by switching bonds under a model of springs, with six H atoms on chosen sorts of site. The learned potential PET-MAD relaxed the lowest, and r²SCAN chose among eight for a low energy, a clean gap, a small field in the channel and a usual density. The cell was aged until 47 anneals and pushes with PET-MAD proposed nothing that r²SCAN put 0.01 eV lower. r²SCAN then relaxed its atoms and its period. A real interface has many local structures, and this is only one. The disorder of so small a cell leaves a built-in field of about 0.5 V/nm in the film, in HSE06, which shifts its levels with depth. The alloy's order has two planes of pure Si and two of half Ge in turn, which a trend with depth will follow. The three planes beside interface 2 have no Ge.", "method": "Plane-wave PAW DFT in our DFT code, with waves that fade out about a cutoff of 510 eV and end at 561, the one k-point (¼, ¼, ¼) and 0.01 eV of Gaussian smearing. A model of springs sketched routes for this step, with its possible partners and the sides from which they meet. A learned potential followed those, and proposed 2 routes. The meta-GGA r²SCAN took a single point at each one's top, and relaxed the ends of each, with all atoms free in a fixed lattice. It ran a climbing-image nudged elastic band of five inner images on 1 of them. The screened hybrid HSE06 then relaxed that route's ends and band again. The values in the double range-separated hybrid HISS and the long-range corrected hybrid LC-ωPBE are single points on HSE06's structures. The values in r²SCAN+rVV10 and the GGA RPBE are single points on r²SCAN's structures. The periodic images of each stage's fitted dipole are removed by this study's own model of layered dielectrics. Every functional's start, top and end were solved with a search for lower electronic states. This is one step at one site of one model, and another mechanism can be lower. The energies have no vibrations, tunnelling or temperature.", "known_errors": "Against 10 measured activation energies of H₂'s reaction with dangling bonds and of the H's loss, with zero-point terms, HSE06 was 0.35 eV off on average (16% of their size). That missed our marks, but beat predicting no change between like cases. The others' mean misses were: HISS 0.36 eV (17%), r²SCAN 0.39 eV (18%). At the Si and Ge of a channel, its barriers counted from H₂ in the gas were on average 0.33 eV too low (21%), and its energies to free an H atom 0.48 eV too high (18%). Some of the measured barriers count from H₂ dissolved in the oxide, which could move that first error by 0.1 eV (6%) either way. Those are all in Si, SiGe, SiC or SiO₂, and no other material's, passivant's or step's energy was checked. In 162 cases drawn at random, a wider search from another seed found a top over 0.1 eV lower in r²SCAN for 11, by up to 1.05 eV (65% of its barrier). In 124 cases, VASP's r²SCAN barrier on the same structures differed by 0.01 eV on average (0.9%). A site alone was relaxed once from the clean stack's structure, with no search for lower forms. ", "notes": ["In HSE06 an atom over 5 Å away moves by over 0.4 Å between the ends, so the energies may include a change in the stack itself.", "In r²SCAN the start lies under 0.03 eV below the top, and so is hardly a minimum."], "conventions": "The reaction energy is the end's less the start's. Each is this route's own local minimum, with the reactants or the products side by side, and their lowest form can lie well under it. Atoms keep their numbers in the clean stack, but for added ones and the site's own H, which follow those, and z runs across the layers. Each near atom is given in one periodic image, so a bond may cross the cell's edge. An IAO charge is an atom's charge in our DFT code's intrinsic atomic orbitals.", "bonds_in_HSE06": {"broken": ["Si118–Si137"], "formed": ["Si137–H209"]}, "barrier_eV": {"HSE06": 0.04, "HISS": 0.05, "LC-ωPBE": 0.05, "r²SCAN": 0.0, "r²SCAN+rVV10": 0.01, "RPBE": 0.04}, "reverse_barrier_eV": {"HSE06": 1.78, "HISS": 2.09, "LC-ωPBE": 2.26, "r²SCAN": 1.71, "r²SCAN+rVV10": 1.65, "RPBE": 1.13}, "reaction_energy_eV": {"HSE06": -1.74, "HISS": -2.04, "LC-ωPBE": -2.21, "r²SCAN": -1.7, "r²SCAN+rVV10": -1.64, "RPBE": -1.09}, "eV over the neutral site alone and a free H atom": {"start": {"HSE06": 0.03, "HISS": 0.02, "LC-ωPBE": 0.03, "r²SCAN": -0.09, "r²SCAN+rVV10": -0.16, "RPBE": 0.12}, "top": {"HSE06": 0.07, "HISS": 0.07, "LC-ωPBE": 0.08, "r²SCAN": -0.08, "r²SCAN+rVV10": -0.15, "RPBE": 0.15}, "end": {"HSE06": -1.71, "HISS": -2.02, "LC-ωPBE": -2.18, "r²SCAN": -1.79, "r²SCAN+rVV10": -1.8, "RPBE": -0.98}}, "agreement_of_the_functionals": {"spread_of_the_barrier": "0.05 eV, where HSE06's barrier is 0.04 eV", "all_give_the_reaction_energy_one_sign": true}, "paths": {"HSE06": {"distance_along_it_angstrom": [0.0, 1.06, 1.79, 2.61, 3.38, 4.17, 4.93], "uncorrected_energy_eV": [0.0, 0.04, -0.39, -1.08, -1.51, -1.7, -1.74], "lengths_angstrom": {"Si118–Si137": [2.52, 2.53, 2.69, 3.14, 3.43, 3.62, 3.73], "Si137–H209": [3.18, 2.29, 1.62, 1.48, 1.46, 1.46, 1.47]}}, "r²SCAN": {"distance_along_it_angstrom": [0.0, 0.49, 1.26, 2.13, 2.95, 3.64, 4.51], "uncorrected_energy_eV": [0.0, 0.0, -0.23, -0.98, -1.46, -1.64, -1.7], "lengths_angstrom": {"Si118–Si137": [2.51, 2.52, 2.6, 3.06, 3.38, 3.55, 3.69], "Si137–H209": [2.96, 2.53, 1.78, 1.48, 1.46, 1.47, 1.47]}}}, "hydrogen's_vibrations_in_r²SCAN": {"moving_atoms_with_all_others_held": ["H209"], "harmonic_modes_per_cm": {"start": [111, 175, 258], "top": ["191i", 236, 352], "end": [753, 842, 2227]}, "zero_point_energy_to_add_eV": {"barrier": {"H": 0.003, "D": 0.002}, "reverse_barrier": {"H": -0.2, "D": -0.142}, "reaction_energy": {"H": 0.203, "D": 0.144}}}, "rates": {"about": "Estimates as (kT/h) exp(−barrier/kT), with any zero-point term above, and with no entropy or tunnelling. They are for atoms that already lie as at that end, so the supply of a reactant isn't in them. A barrier under 0.15 eV has none, nor has a path with no top between its ends, or an end that is held or that lies over a dip. The isotope ratio is from the harmonic partition functions of the modes above. An error of 0.1 eV is a factor of 18 at 125 °C, and of 6 at 400 °C.", "reverse at 125 °C": {"log10_per_second": {"HSE06": -7.1, "HISS": -11.0, "LC-ωPBE": -13.2, "r²SCAN": -6.2, "r²SCAN+rVV10": -5.4, "RPBE": 1.1}, "spread_in_decades": 14.3, "rate_over_that_with_D_for_every_moving_H": 4.3}, "reverse at 400 °C": {"log10_per_second": {"HSE06": 1.3, "HISS": -1.0, "LC-ωPBE": -2.3, "r²SCAN": 1.8, "r²SCAN+rVV10": 2.3, "RPBE": 6.2}, "spread_in_decades": 8.5, "rate_over_that_with_D_for_every_moving_H": 2.3}}, "electrons_in_HSE06": {"gap of Si₀.₇₅Ge₀.₂₅, eV": 0.91, "start": {"iao_charges": {"H209": 0.01, "Si118": 1.4, "Si137": 1.39}, "hirshfeld_spins": {"H209": 0.85}, "localised orbitals over the valence edge of Si₀.₇₅Ge₀.₂₅": [{"eV": -3.33, "spin": "up", "filling": 1.0, "largest_shares": {"H209": 0.32, "Si118": 0.15, "Si137": 0.14, "O193": 0.06}}]}, "top": {"iao_charges": {"H209": 0.04, "Si118": 1.39, "Si137": 1.36}, "hirshfeld_spins": {"H209": 0.69}, "localised orbitals over the valence edge of Si₀.₇₅Ge₀.₂₅": [{"eV": -2.85, "spin": "up", "filling": 1.0, "largest_shares": {"H209": 0.29, "Si118": 0.17, "Si137": 0.14, "O198": 0.05}}, {"eV": 1.46, "spin": "down", "filling": 0.0, "largest_shares": {"H209": 0.42, "Si118": 0.07}}]}, "end": {"iao_charges": {"H209": -0.19, "Si118": 1.39, "Si137": 1.6}, "hirshfeld_spins": {"Si118": 0.6}, "localised orbitals over the valence edge of Si₀.₇₅Ge₀.₂₅": [{"eV": -0.87, "spin": "up", "filling": 1.0, "largest_shares": {"Si118": 0.23, "H209": 0.07, "O159": 0.05}}, {"eV": -0.86, "spin": "up", "filling": 1.0, "largest_shares": {"Si118": 0.26, "H209": 0.08, "O159": 0.06}}]}}, "ends_in_HSE06": {"start": [{"atom": "H209", "bonds_angstrom": {}}, {"atom": "Si118", "bonds_angstrom": {"O176": 1.613, "O194": 1.644, "O159": 1.651, "Si137": 2.521}, "bond_angles_degrees": [105.7, 106.1, 107.1, 107.8, 108.0, 121.5]}, {"atom": "Si137", "bonds_angstrom": {"O198": 1.631, "O193": 1.637, "O201": 1.648, "Si118": 2.521}, "bond_angles_degrees": [102.4, 102.5, 109.2, 109.6, 112.7, 120.3]}], "end": [{"atom": "H209", "bonds_angstrom": {"Si137": 1.466}}, {"atom": "Si118", "bonds_angstrom": {"O176": 1.609, "O194": 1.636, "O159": 1.644}, "bond_angles_degrees": [107.7, 107.7, 114.1]}, {"atom": "Si137", "bonds_angstrom": {"H209": 1.466, "O201": 1.611, "O198": 1.618, "O193": 1.626}, "bond_angles_degrees": [104.9, 107.2, 107.3, 110.6, 110.7, 116.2]}]}, "near_atoms_in_HSE06_angstrom": {"start": {"H209": [0.51, -0.91, 0.07], "Si137": [-2.19, 0.74, -0.26], "O193": [-2.37, -0.85, 0.09], "O201": [-1.54, 0.9, -1.77], "Si118": [-0.95, 1.61, 1.75], "O176": [0.49, 2.15, 1.25], "O194": [-0.69, 0.31, 2.73], "O147": [2.87, 1.26, 0.71], "O166": [3.19, -0.4, -1.35], "Si121": [2.05, 2.54, 1.22], "Si125": [-1.31, 0.6, -3.38], "Si132": [-3.17, -1.95, 0.97], "O114": [3.01, -2.54, 0.33], "O198": [-3.66, 1.42, -0.44], "Si124": [3.34, -2.02, -1.16], "O177": [2.25, -2.76, -2.09], "H115": [3.45, -2.16, 1.09], "O159": [-1.57, 2.82, 2.69], "Si116": [-0.43, -0.27, 4.22], "O179": [0.0, 4.32, -1.1], "O180": [-4.07, -1.14, 2.04], "O188": [-3.48, -2.33, -2.28], "O146": [0.8, 0.54, 4.92], "Si117": [-4.65, 2.28, -1.39], "O186": [-1.8, -0.04, 5.06], "O200": [-4.42, 2.07, -2.99], "Si140": [-2.55, 4.04, 3.15], "O143": [-4.03, 3.36, 3.06], "O163": [-2.23, 5.32, 2.2]}, "top, those over 0.1 Å from the start": {"H209": [0.0, 0.0, 0.0]}, "end, those over 0.1 Å from the start": {"H209": [-1.39, 1.37, 0.05], "Si137": [-2.33, 0.58, -0.75], "O193": [-2.39, -0.91, -0.1], "O201": [-1.85, 0.67, -2.28], "Si118": [-0.72, 1.91, 2.35], "O176": [0.67, 2.33, 1.67], "O194": [-0.52, 0.44, 3.03], "O166": [3.14, -0.53, -1.22], "Si121": [2.2, 2.61, 1.27], "Si125": [-1.39, 0.44, -3.81], "Si132": [-3.14, -1.98, 0.86], "O114": [3.2, -2.7, 0.41], "O198": [-3.8, 1.26, -0.74], "Si124": [3.36, -2.15, -1.1], "O177": [2.23, -2.92, -1.94], "H115": [3.61, -2.24, 1.14], "O159": [-1.13, 3.09, 3.41], "Si116": [-0.37, -0.27, 4.47], "O179": [-0.04, 4.21, -1.11], "O180": [-4.0, -1.16, 1.96], "O188": [-3.49, -2.33, -2.39], "O146": [0.78, 0.58, 5.26], "Si117": [-4.8, 2.21, -1.56], "O186": [-1.77, -0.14, 5.25], "O200": [-4.63, 2.06, -3.17], "Si140": [-2.35, 4.17, 3.41], "O143": [-3.72, 3.33, 3.09], "O163": [-2.08, 5.36, 2.34]}}, "run_times": ["r²SCAN relaxation in our DFT code (208 atoms): 37 s on 16 vCPUs (AMD EPYC).", "r²SCAN single point with a search for lower states in our DFT code, 5 runs (207 to 208 atoms): 97 to 330 s each on 16 vCPUs (AMD EPYC, Intel Xeon).", "sketches of the reaction's routes from a model of springs: 4 s on 2 vCPUs (AMD EPYC).", "searches for saddles and their ends with a learned potential, and not DFT (208 atoms): 38 s on one shared H100.", "r²SCAN single point in our DFT code, 2 runs (208 atoms): 94 to 126 s each on 16 vCPUs (AMD EPYC 9755, Intel Xeon).", "r²SCAN relaxation of a reaction's end in our DFT code, 5 runs (207 to 208 atoms): 146 to 733 s each on 16 vCPUs (AMD EPYC, Intel Xeon).", "r²SCAN elastic band in our DFT code (208 atoms): 3,045 s on 16 vCPUs (AMD EPYC 9755).", "HSE06 relaxation in our DFT code (208 atoms): 221 s on 16 vCPUs (AMD EPYC).", "HSE06 single point with a search for lower states in our DFT code, 2 runs (207 to 208 atoms): 29 to 34 s each on one H100.", "HSE06 relaxation of a reaction's end in our DFT code (208 atoms): 729 s on 16 vCPUs (Intel Xeon).", "HSE06 relaxation of a reaction's end in our DFT code, 2 runs (207 to 208 atoms): 15 to 20 s each on one H100.", "HSE06 elastic band in our DFT code (208 atoms): 3,544 s on 32 vCPUs (AMD EPYC).", "HSE06 single point with a search for lower states in our DFT code, 3 runs (208 atoms): 431 to 529 s each on 32 vCPUs (AMD EPYC).", "HISS single point with a search for lower states in our DFT code, 3 runs (208 atoms): 404 to 2,136 s each on 32 vCPUs (AMD EPYC, Intel Xeon).", "HISS single point with a search for lower states in our DFT code (208 atoms): 58 s on one H200.", "HISS single point with a search for lower states in our DFT code (207 atoms): 44 s on one H100.", "RPBE single point with a search for lower states in our DFT code, 5 runs (207 to 208 atoms): 51 to 147 s each on 16 vCPUs (AMD EPYC).", "r²SCAN+rVV10 single point with a search for lower states in our DFT code, 5 runs (207 to 208 atoms): 75 to 289 s each on 16 vCPUs (AMD EPYC, Intel Xeon, Intel Xeon 6975P-C).", "LC-ωPBE single point with a search for lower states in our DFT code, 4 runs (207 to 208 atoms): 1,216 to 2,156 s each on 32 vCPUs (AMD EPYC, Intel Xeon).", "LC-ωPBE single point with a search for lower states in our DFT code (208 atoms): 63 s on one H200.", "r²SCAN displacements of hydrogen in our DFT code, 3 runs (208 atoms): 219 to 748 s each on 16 vCPUs (AMD EPYC, Intel Xeon)."]}